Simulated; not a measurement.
{"formula": "MoOCl2", "space_group": "C2/m", "property": "relaxed structure and ground state", "method": {"name": "PBE0", "program": "dft", "in_general": "The crystal is relaxed with density functional theory in a plane-wave PAW code, using PBE0, a hybrid functional with a quarter of exact exchange, with spin. DFT starts from a learned potential's guess (PET-MAD or PET-OMat) where that lies near the starting structure, and from the starting structure too where the guess goes far. A few collinear magnetic orders are tried wherever a moment survives, and the relaxation keeps the starting symmetry unless such an order lowers it. All this is at 0 K, for perfectly ordered crystals, without zero-point energy, spin–orbit coupling, a Hubbard U or long-range dispersion forces. Here r²SCAN relaxes each crystal first and searches its magnetic orders. PBE0 then relaxes it again on a coarser k-mesh, and its energy is corrected to the usual mesh by the change that r²SCAN shows between the two. In HSE06, where we tested it, that leaves an error of about 2 meV per atom in an insulator, and up to 20 in a metal. Where both functionals give a crystal no moments and a gap of over 0.15 eV, and r²SCAN shows that the coarser mesh displaces its structure, that is corrected in the same way."}, "notes": ["PBE0 began from r²SCAN's result, and ran on a coarser k-mesh. Its energy is corrected to the usual mesh by the change that r²SCAN shows between the two, which in a metal leaves it uncertain by 5 to 20 meV per atom."], "values": {"volume_Å3_per_atom": 22.34, "density_g_per_cm3": 3.4, "formation_energy_eV_per_atom": -1.347, "band_gap_eV": 0.0, "magnetic_order": "antiferromagnetic", "net_spin_moment_μB_per_formula_unit": 0.0, "largest_atomic_spin_moment_μB": 0.76}, "structure": {"cell": {"a": 14.901, "b": 3.754, "c": 6.605, "beta": 104.63}, "sites": [["Mo", "4i", 0, 0, 0.218], ["O", "4i", 0.5, 0, 0.2219], ["Cl", "4i", 0.1129, 0, 0.5644], ["Cl", "4i", 0.1327, 0, 0.0754]], "relaxed_in": "PBE0", "starting_structure": "a calculated one from the Open Quantum Materials Database", "before_relaxation": {"space_group": "C2/m", "cell": {"a": 13.663, "b": 3.795, "c": 6.541, "beta": 105.26}, "sites": [["Mo", "4i", 0, 0, 0.2125], ["O", "4i", 0.4999, 0, 0.2186], ["Cl", "4i", 0.1245, 0, 0.5682], ["Cl", "4i", 0.1484, 0, 0.0819]]}}, "notes_on_the_results": {"notes": ["Relaxed MoOCl₂: space group C2/m, 8 atoms in the primitive cell, 22.34 Å³ per atom, 3.40 g/cm³", "Neighbours: Mo has 2 O at 1.88 Å (178° apart), 4 Cl (2 at 2.39 and 2 at 2.47 Å) and 1 Mo at 2.88 Å [MoO₂Cl₄ octahedron, angles 82 to 106°]. O has 2 Mo at 1.88 Å (178° apart). Cl1 has 2 Mo at 2.47 Å (98° apart). Cl2 has 2 Mo at 2.39 Å (74° apart).", "The strongest bonds, judged by their lengths, form layers, and the shortest contact between those is Cl–Cl at 4.30 Å.", "Formation energy: −1.347 eV per atom, from bcc Mo (space group Im-3m), O₂ molecules and Cl₂ molecules.", "Magnetism: antiferromagnetic, with no net moment. Spins are opposed in all of the Mo–Mo pairs at 2.88 Å and in all at 3.73 Å. The spins form alternating (001) layers, 2.8 to 3.6 Å apart. The pairs that O bridges at over 140° are Mo–O–Mo at 3.75 Å (178°), all parallel. The moments within atomic spheres, whose radii are about 0.4 of each atom's shortest bond and so grow with it, are Mo ±0.76, O ±0.07 μB. r²SCAN searched the magnetic orders from 13 collinear starts, and its best with opposed spins was then relaxed in PBE0, as were parallel spins. In PBE0 it lies 131 meV per Mo below them, give or take 80 on these k-meshes. In r²SCAN itself, the best order with opposed spins lies 7.2 meV per Mo below parallel spins.", "The d or f electrons can settle in several states. Started from orbitals that a U had ordered, they end 16 meV per atom lower than from the usual start, before PBE0 moves any atom, and that state is given. The U itself isn't in the result. In a metal so small a difference may come from the coarse k-mesh, so the other state may be the lower.", "r²SCAN had relaxed the crystal to 20.14 Å³ per atom.", "Band gap (PBE0): none, so it is a metal."]}, "run_times": {"this_calculation": ["The learned potential PET-MAD, first guess at the structure, which DFT may not use (8 atoms): 11 s on 4 vCPUs (AMD EPYC).", "r²SCAN single point, 9 runs (8 atoms): from 7 s (135 k-points, light settings) to 33 s (135 k-points, spin-polarised, light settings) on 4 vCPUs, summing to 2.8 min.", "r²SCAN single point, 14 runs (spin-polarised): from 6 s (16 atoms, 64 k-points, light settings) to 2.0 min (8 atoms, 600 k-points) on 16 vCPUs, summing to 7.5 min.", "r²SCAN relaxation, 13 runs: from 46 s (16 atoms, 294 k-points, spin-polarised, 3 steps) to 5.5 min (8 atoms, 588 k-points, spin-polarised, 7 steps) on 16 vCPUs, summing to 32 min.", "r²SCAN+U single point, 8 runs: from 10 s (8 atoms, 135 k-points, light settings) to 2.1 min (8 atoms, 72 k-points, spin-polarised) on 4 vCPUs (Intel Xeon), summing to 5.1 min.", "r²SCAN+U single point, 13 runs (spin-polarised): from 8 s to 2.0 min (both of those: 16 atoms, 64 k-points, light settings) on 16 vCPUs (AMD EPYC), summing to 7.0 min.", "r²SCAN+U search for the lowest filling of the orbitals, 2 runs (spin-polarised, light settings): 15 s (16 atoms, 8 k-points) and 90 s (8 atoms, 16 k-points) on 4 vCPUs (Intel Xeon).", "PBE0 single point, 8 runs (8 atoms, 80 k-points, spin-polarised): 3.1 to 18 min each on 16 vCPUs, summing to 53 min.", "PBEsol+U single point, 6 runs (8 atoms, 16 k-points, spin-polarised): 3 to 7 s each on 4 vCPUs (Intel Xeon), summing to 28 s.", "PBEsol+U search for the lowest filling of the orbitals, 3 runs (8 atoms, 16 k-points, spin-polarised, light settings): 12 to 37 s each on 4 vCPUs (Intel Xeon), summing to 86 s.", "PBE0 relaxation, 4 runs (8 atoms, 80 k-points, spin-polarised): from 6.5 min (2 steps) to 46 min (14 steps) on 16 vCPUs (Intel Xeon), summing to 98 min.", "Together these used 53 vCPU-hours."]}}